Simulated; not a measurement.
{"formula": "Co2Ni7", "space_group": "P-31m", "property": "magnetic moments under pressure", "method": {"name": "r²SCAN, from cells of slightly less and more volume with the shape and atoms relaxed, at 0 K", "program": "dft", "known_error": "In our tests of r²SCAN on three strongly magnetic metals, the net moment's fall with pressure was within 12% of the measured one in two of them, but three times too small in YFe₂, and in 29 crystals whose d ln m/d ln V was 1 or more, another meta-GGA found no magnetic order in half, and typically differed by a factor of two in the rest."}, "notes": ["The remaining notes are on the crystal's structure and ground state.", "r²SCAN puts the magnetic metals Cr, Fe and Co too low in energy beside many of their compounds, so one that has been made can seem unstable, most of all where that element is among its competing phases.", "r²SCAN can give a metal moments that are too large, or that the real one lacks, and can choose the wrong order."], "structure": {"cell": {"a": 4.256, "c": 6.049}, "sites": [["Co", "2c", "1/3", "2/3", 0], ["Ni", "1a", 0, 0, 0], ["Ni", "6k", 0.3355, 0, 0.3322]], "relaxed_in": "r²SCAN", "starting_structure": "a calculated one from the Alexandria database"}, "values": {"log_moment_slope_with_log_volume": 0.55, "hydrostatic_bulk_modulus_GPa": 222}, "ground_state": {"method": "r²SCAN", "program": "dft", "energy_above_hull_meV_per_atom": 13, "magnetic_order": "ferromagnetic"}, "notes_on_the_results": {"notes": ["With 2% less and more volume (steps of 0.02 in ln V), and the shape and atoms relaxed, in the same magnetic order, the pressure changes by +4.66 and −4.22 GPa, which is a bulk modulus of 222 GPa. Each 1% of volume changes a by 0.33% and c by 0.34%.", "The integral of the spin density's size, which is 1.17 μB per atom, changes by −1.12% when squeezed and by +1.10% when stretched, so d ln m/d ln V is 0.55. The net moment changes by −0.074 and +0.072 μB per formula unit."]}, "run_times": {"this_property": ["r²SCAN relaxation in a fixed cell, 5 runs (9 atoms, 1,152 k-points, spin-polarised): from 19 s (1 step) to 27 s (3 steps) on 16 vCPUs (AMD EPYC), summing to 2.0 min."]}}